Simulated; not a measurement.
{"property": "hyperfine couplings of a paramagnetic defect, as ESR and ENDOR would see them", "host": "β-Ga₂O₃", "formula": "Ga2O3", "defect": "Fe on a site of Ga", "symbol": "Fe_Ga", "charge": 1, "spin_S": "2", "lies_on": "site 2 of Ga's 2 kinds (6 O at a mean 2.00 Å in the crystal)", "method": "Every coupling is calculated by DFT, and not measured, in the plane-wave PAW program VASP 6.6.1 (a patched build), with the tensors as in Szász, Hornos, Marsman and Gali (Phys. Rev. B 88, 075202). Each is under its method's name: the screened hybrid HSE06; DD-PBE0, an unscreened hybrid with a share of 1/ε∞ = 0.265 of exact exchange (with ε∞ from r²SCAN in our DFT code); the meta-GGA r²SCAN; or the GGA PBEsol. With less exact exchange a trapped carrier tends to spread further. The cell has 170 sites, on r²SCAN's lattice from our DFT code, with the Γ point alone, a cutoff of 405 eV and the PAW files Fe_pv, Ga_d_GW and O. The starting structure and the spin came from an earlier search over sites, shapes and spins, in r²SCAN and HSE06 in our DFT code. HSE06 relaxed it at that spin, aiming at forces under 0.05 eV/Å. Each method was then made self-consistent at that one structure and spin, from HSE06's orbitals. The contact term includes VASP's perturbative term for the core's polarisation at Fe and O, which VASP finds with a GGA's potential in every method. It leaves out the frozen core's polarisation at Ga. No zero-field splitting is given, since this method can't give one for spins on heavier atoms or on separate anions. The calculation is scalar-relativistic, with no spin–orbit coupling, and so has no g shift and no orbital term. It has no vibrations either. Nuclear spins, moments and abundances are from EasySpin's table, after Stone (IAEA INDC(NDS)-0658 and 0650).", "lab_check": "For transition-metal guests' own nuclei, the method missed its check against 28 measured couplings: HSE06's median error in a coupling's size was 39%, with 8 within 30%. DD-PBE0's was 39%, r²SCAN's 51% and PBEsol's 48%. Even the 16 d³ and d⁵ ions of V to Fe, which have little orbital moment, were all too small in size in HSE06, by 30 to 57%. The 5 d⁷ and d⁸ ions of Co, Ni and Cu, whose orbital term is left out, were all too large, by 15 to 216%. For nuclei other than transition-metal guests' own, the method passed its check against 73 measured couplings of 45 centres: HSE06's median error in a coupling's size was 7%, with 65 within 30%. DD-PBE0's was 7%, r²SCAN's 10% and PBEsol's 19%. HSE06's median error in 16 measured quadrupole couplings' sizes was 8%, and 58 of 71 centres had the point group of their source's model. Signs weren't checked, and many of the measured values were read from abstracts or from others' tables. Another 8 measured centres have no finished calculation.", "known_error": "In tests in HSE06 on a few centres, the largest coupling of the atom with the most spin changed by up to 7% in a cell twice as large (5 centres, in SiC, AlN, Si₃N₄ and HfO₂), by up to 3% with a higher cutoff and finer grids (9 centres), and by under 1% when relaxed further (10). In the first two of those tests, weaker couplings changed by up to 11% and 6%. All of those were at the Γ point. For five more centres in smaller cells of InGaZnO₄, In₂O₃ and ZnO, three of them at a mean-value point, the higher cutoff and finer grids changed none by over 4%. In narrower gaps the spin reaches further, and the errors are larger: for Se⁺ in Si, in PBEsol, 512 sites on a mesh changed the nearest Si's coupling by about 20%, and a weaker one by over a factor of two. Each PAW file was tested on a few small radicals or free ions, against all-electron X2C in PySCF in the same functional, with the coupling's operator by our own code. Each isotope below has VASP's error in a for the worst test with s-like spin, and for the worst with pure p or d spin, whose a comes from polarisation alone, where there was such a test. Those errors are percentages of the all-electron HSE06 value, and a positive one lies on the side away from zero. With p or d spin, much of r²SCAN's and PBEsol's difference from HSE06 in a is this error in the core's treatment, so b and the atoms' spins compare the functionals more fairly. The field gradients weren't tested in that way. Quadrupole couplings of B, Zn, Ga, Ge and In may be somewhat off. Searching 61 defects again, with three times the random moves, found a lower state at 7 of their 183 stable charges (4%).", "definitions": "Couplings are for H = S·A·I, with the state's whole spin S, and include the sign of the isotope's magnetic moment. The isotropic part a is the contact term. The axial part b is half of the dipolar principal value of largest size, so an axial tensor has a + 2b along its axis and a − b across it. At g = 2, 28.0 MHz splits a line by 1 mT. Vzz is the electric field gradient's principal value of largest size, and η is |Vxx − Vyy|/|Vzz|. In the methods other than HSE06, b and Vzz are from the principal values whose axes lie nearest to HSE06's. An atom's spin is the net spin, in electrons, of all the space that is nearer to it than to any other atom, so a vacancy's is shared among its neighbours. The parts by angular momentum are those within its PAW sphere, which misses much of a diffuse orbital and can take in some of a neighbour's. Places are in Å from the defect's middle. They and the axes are in the Cartesian frame of the primitive cell below. A small v is a vacancy.", "notes": ["Another state, with S = 1, was relaxed too, and in HSE06 lies 0.03 eV above this one, which is too close to tell which is the ground state.", "Spin lies in the d shell of Fe. Except in high-spin d⁵ and octahedral d³, the missing orbital term can change its couplings by up to a factor of three, or even their sign."], "structure_in_HSE06": {"in_words": "One Fe lies on a 6-fold site of Ga, with 6 O at 1.84 to 2.16 Å.", "atoms_as_element_x_y_z_spin": ["Fe 0.00 0.00 0.00 3.64", "O 0.29 1.43 -1.11 0.04", "O -1.84 0.02 -0.32 0.05", "O 1.81 0.03 0.61 -0.04", "O -0.18 -1.40 1.36 -0.02", "O 0.34 -1.53 -1.19 0.18", "O -0.17 1.60 1.45 0.09"]}, "spin_on_all_atoms_by_element": {"HSE06": {"Fe": 3.64, "Ga": 0.04, "O": 0.32}, "DD-PBE0": {"Fe": 3.66, "Ga": 0.04, "O": 0.3}, "r²SCAN": {"Fe": 3.44, "Ga": 0.04, "O": 0.51}, "PBEsol": {"Fe": 3.2, "Ga": 0.06, "O": 0.74}}, "isotopes": {"⁵⁷Fe": {"I": "1/2", "γ/2π_MHz/T": 1.379, "natural_abundance_percent": 2.119, "tests_on_radicals": {"with pure d spin": {"all_electron_a_in_HSE06_MHz": -40.0, "VASP's_error_percent": {"HSE06": -3, "r²SCAN": 23, "PBEsol": 2}}}}, "¹⁷O": {"I": "5/2", "γ/2π_MHz/T": -5.774, "Q_barn": -0.0256, "natural_abundance_percent": 0.038, "tests_on_radicals": {"with s-like spin": {"all_electron_a_in_HSE06_MHz": -275, "VASP's_error_percent": {"HSE06": 3, "r²SCAN": 15, "PBEsol": 6}}, "with pure p spin": {"all_electron_a_in_HSE06_MHz": -58.8, "VASP's_error_percent": {"HSE06": 5, "r²SCAN": 69, "PBEsol": 19}}, "VASP's_error_in_b_in_HSE06_percent": 2}}, "⁶⁹Ga": {"I": "3/2", "γ/2π_MHz/T": 10.248, "Q_barn": 0.171, "natural_abundance_percent": 60.108, "tests_on_radicals": {"with s-like spin": {"all_electron_a_in_HSE06_MHz": 1783, "VASP's_error_percent": {"HSE06": -1, "r²SCAN": -3, "PBEsol": 0}}, "with pure p spin": {"all_electron_a_in_HSE06_MHz": -310, "VASP's_error_percent": {"HSE06": 22, "r²SCAN": 31, "PBEsol": 5}}, "VASP's_error_in_b_in_HSE06_percent": -2}}}, "about_the_shells": "No symmetry was imposed on the runs. The approximate point group has those of the crystal's operations that keep the nearby atoms within 0.07 Å (0.2 Å in a flexible network, if its bonds match), and the main spins and their couplings within 15%, in HSE06 or on a mesh if one was run. Spins and tensors are averaged over it, since the supercell and its k-point often have less symmetry than the defect. Where they split like nuclei by more than that, the group found is too low. A shell is the nuclei of one element that lie about as far from the defect's middle and whose principal values match within about 5% of the largest, by symmetry or by chance. Its values are their mean, and its place, neighbours and axis are those of one of them. Only the defect's own atoms, those with the most spin and the most strongly coupled are given, and none that lies nearly as close to the defect's image in the next cell. The values are for one frozen structure, whose spin can be gathered on fewer atoms than ESR finds. A real centre that hops or tunnels between like distortions shows their average, and one on another of the host's sites may differ.", "approximate_point_group": "C1", "shells": [{"nucleus": "⁵⁷Fe", "count": 1, "role": "the defect's own and the one with the most spin in HSE06", "place_Å": "0.00 0.00 0.00", "neighbours": "6 O at 1.84 to 2.16 Å", "spin_on_each_atom": {"HSE06": 3.642, "DD-PBE0": 3.662, "r²SCAN": 3.445, "PBEsol": 3.198}, "spin_in_its_sphere_in_HSE06": {"s": 0.017, "p": 0.028, "d": 3.572}, "isotropic_a_MHz": {"HSE06": -16.7, "DD-PBE0": -17.0, "r²SCAN": -13.7, "PBEsol": -14.0}, "core's_part_of_a_in_HSE06_MHz": -31.5, "axial_b_MHz": {"HSE06": 3.47, "DD-PBE0": 3.44, "r²SCAN": 3.72, "PBEsol": 4.16}, "principal_values_in_HSE06_MHz": [-20.4, -20.0, -9.81], "axis_of_b_in_HSE06": "-0.17 0.69 0.70"}, {"nucleus": "¹⁷O", "count": 1, "place_Å": "0.34 -1.53 -1.19", "from_the_nearest_atom_with_the_most_spin_Å": 1.96, "neighbours": "2 Ga at 1.84 to 1.94 Å and 1 Fe at 1.96 Å", "spin_on_each_atom": {"HSE06": 0.183, "DD-PBE0": 0.181, "r²SCAN": 0.205, "PBEsol": 0.225}, "spin_in_its_sphere_in_HSE06": {"s": 0.011, "p": 0.151}, "isotropic_a_MHz": {"HSE06": -20.9, "DD-PBE0": -20.9, "r²SCAN": -23.9, "PBEsol": -20.3}, "core's_part_of_a_in_HSE06_MHz": 6.21, "axial_b_MHz": {"HSE06": -4.41, "DD-PBE0": -4.44, "r²SCAN": -4.15, "PBEsol": -3.32}, "principal_values_in_HSE06_MHz": [-29.7, -18.8, -14.1], "axis_of_b_in_HSE06": "-0.27 0.80 0.53", "quadrupole_coupling_eQVzz/h_MHz": {"HSE06": 4.52, "DD-PBE0": 4.53, "r²SCAN": 4.15, "PBEsol": 3.85}, "η_in_HSE06": 0.5}, {"nucleus": "¹⁷O", "count": 1, "place_Å": "-0.17 1.60 1.45", "from_the_nearest_atom_with_the_most_spin_Å": 2.16, "neighbours": "3 Ga at 1.86 to 2.04 Å and 1 Fe at 2.16 Å", "spin_on_each_atom": {"HSE06": 0.085, "DD-PBE0": 0.085, "r²SCAN": 0.093, "PBEsol": 0.097}, "spin_in_its_sphere_in_HSE06": {"s": 0.006, "p": 0.071}, "isotropic_a_MHz": {"HSE06": -12.3, "DD-PBE0": -12.3, "r²SCAN": -13.9, "PBEsol": -12.5}, "core's_part_of_a_in_HSE06_MHz": 2.92, "axial_b_MHz": {"HSE06": -4.05, "DD-PBE0": -4.04, "r²SCAN": -4.21, "PBEsol": -4.03}, "principal_values_in_HSE06_MHz": [-20.4, -8.28, -8.18], "axis_of_b_in_HSE06": "0.01 0.79 0.61", "quadrupole_coupling_eQVzz/h_MHz": {"HSE06": -2.36, "DD-PBE0": -2.36, "r²SCAN": -2.28, "PBEsol": -2.36}, "η_in_HSE06": 0.41}, {"nucleus": "¹⁷O", "count": 1, "place_Å": "0.29 1.43 -1.11", "from_the_nearest_atom_with_the_most_spin_Å": 1.84, "neighbours": "1 Fe at 1.84 Å and 2 Ga at 1.90 to 2.06 Å", "spin_on_each_atom": {"HSE06": 0.035, "DD-PBE0": 0.029, "r²SCAN": 0.087, "PBEsol": 0.146}, "spin_in_its_sphere_in_HSE06": {"s": 0.003, "p": 0.02}, "isotropic_a_MHz": {"HSE06": -7.11, "DD-PBE0": -7.11, "r²SCAN": -9.04, "PBEsol": -6.56}, "core's_part_of_a_in_HSE06_MHz": 1.06, "axial_b_MHz": {"HSE06": 4.27, "DD-PBE0": 4.35, "r²SCAN": 3.49, "PBEsol": 3.32}, "principal_values_in_HSE06_MHz": [-14.1, -8.68, 1.42], "axis_of_b_in_HSE06": "0.20 0.88 -0.44", "quadrupole_coupling_eQVzz/h_MHz": {"HSE06": 5.99, "DD-PBE0": 6.05, "r²SCAN": 5.38, "PBEsol": 4.73}, "η_in_HSE06": 0.88}, {"nucleus": "¹⁷O", "count": 1, "place_Å": "-1.84 0.02 -0.32", "from_the_nearest_atom_with_the_most_spin_Å": 1.87, "neighbours": "1 Fe at 1.87 Å and 2 Ga at 1.88 Å", "spin_on_each_atom": {"HSE06": 0.048, "DD-PBE0": 0.045, "r²SCAN": 0.076, "PBEsol": 0.108}, "spin_in_its_sphere_in_HSE06": {"s": 0.003, "p": 0.033}, "isotropic_a_MHz": {"HSE06": -7.49, "DD-PBE0": -7.46, "r²SCAN": -9.15, "PBEsol": -6.63}, "core's_part_of_a_in_HSE06_MHz": 1.49, "axial_b_MHz": {"HSE06": -2.6, "DD-PBE0": -2.56, "r²SCAN": -2.94, "PBEsol": -3.55}, "principal_values_in_HSE06_MHz": [-12.7, -6.51, -3.26], "axis_of_b_in_HSE06": "0.03 0.06 1.00", "quadrupole_coupling_eQVzz/h_MHz": {"HSE06": 6.81, "DD-PBE0": 6.84, "r²SCAN": 6.33, "PBEsol": 5.87}, "η_in_HSE06": 0.54}, {"nucleus": "⁶⁹Ga", "count": 1, "place_Å": "-0.12 1.51 -2.95", "from_the_nearest_atom_with_the_most_spin_Å": 3.32, "neighbours": "4 O at 1.82 to 1.90 Å", "spin_on_each_atom": {"HSE06": 0.005, "DD-PBE0": 0.005, "r²SCAN": 0.006, "PBEsol": 0.007}, "spin_in_its_sphere_in_HSE06": {"s": 0.002, "p": 0.003, "d": 0.001}, "isotropic_a_MHz": {"HSE06": 8.56, "DD-PBE0": 8.59, "r²SCAN": 8.34, "PBEsol": 7.92}, "axial_b_MHz": {"HSE06": 0.86, "DD-PBE0": 0.84, "r²SCAN": 1.0, "PBEsol": 1.2}, "principal_values_in_HSE06_MHz": [10.3, 7.75, 7.64], "axis_of_b_in_HSE06": "0.12 -0.26 0.96", "quadrupole_coupling_eQVzz/h_MHz": {"HSE06": 22.0, "DD-PBE0": 22.1, "r²SCAN": 21.2, "PBEsol": 21.2}, "η_in_HSE06": 0.31}, {"nucleus": "¹⁷O", "count": 1, "place_Å": "1.81 0.03 0.61", "from_the_nearest_atom_with_the_most_spin_Å": 1.91, "neighbours": "3 Ga at 1.90 to 2.18 Å and 1 Fe at 1.91 Å", "spin_on_each_atom": {"HSE06": -0.035, "DD-PBE0": -0.038, "r²SCAN": -0.006, "PBEsol": 0.016}, "spin_in_its_sphere_in_HSE06": {"s": 0.001, "p": -0.038}, "isotropic_a_MHz": {"HSE06": -4.73, "DD-PBE0": -4.72, "r²SCAN": -5.32, "PBEsol": -4.4}, "core's_part_of_a_in_HSE06_MHz": -1.49, "axial_b_MHz": {"HSE06": 2.72, "DD-PBE0": 2.82, "r²SCAN": 1.88, "PBEsol": 1.41}, "principal_values_in_HSE06_MHz": [-7.95, -6.97, 0.72], "axis_of_b_in_HSE06": "0.81 -0.03 0.58", "quadrupole_coupling_eQVzz/h_MHz": {"HSE06": -3.94, "DD-PBE0": -3.99, "r²SCAN": -3.49, "PBEsol": -3.13}, "η_in_HSE06": 0.86}, {"nucleus": "⁶⁹Ga", "count": 1, "place_Å": "1.73 -1.51 2.10", "from_the_nearest_atom_with_the_most_spin_Å": 3.11, "neighbours": "6 O at 1.92 to 2.15 Å", "spin_on_each_atom": {"HSE06": 0.003, "DD-PBE0": 0.003, "r²SCAN": 0.003, "PBEsol": 0.003}, "spin_in_its_sphere_in_HSE06": {"s": 0.001, "p": 0.002}, "isotropic_a_MHz": {"HSE06": 5.84, "DD-PBE0": 5.99, "r²SCAN": 5.21, "PBEsol": 5.1}, "axial_b_MHz": {"HSE06": 0.82, "DD-PBE0": 0.82, "r²SCAN": 0.82, "PBEsol": 0.83}, "principal_values_in_HSE06_MHz": [7.49, 5.1, 4.94], "axis_of_b_in_HSE06": "0.56 -0.45 0.69", "quadrupole_coupling_eQVzz/h_MHz": {"HSE06": 11.6, "DD-PBE0": 11.7, "r²SCAN": 11.1, "PBEsol": 11.0}, "η_in_HSE06": 0.56}], "agreement_between_methods": {"about": "Each is against HSE06. The overlap is 1 − Σ|s − s′|/Σ(|s| + |s′|) over all atoms, and is 1 where their spins are the same. The counts and the mean are over the shells above that have a principal value of 5 MHz or more in HSE06, and the mean is of the changes' sizes, in the principal value whose axis lies nearest to that of HSE06's largest. DD-PBE0 has nearly HSE06's share of exact exchange in this host, so their agreement is little test.", "DD-PBE0": {"overlap_of_the_atoms'_spins": 1.0, "shells_with_the_same_sign_of_a": "8 of 8", "same_strongest_shell": true, "mean_change_in_the_largest_principal_value_percent": 1}, "r²SCAN": {"overlap_of_the_atoms'_spins": 0.95, "shells_with_the_same_sign_of_a": "8 of 8", "same_strongest_shell": true, "mean_change_in_the_largest_principal_value_percent": 9}, "PBEsol": {"overlap_of_the_atoms'_spins": 0.89, "shells_with_the_same_sign_of_a": "8 of 8", "same_strongest_shell": true, "mean_change_in_the_largest_principal_value_percent": 7}}, "host_crystal": {"space_group": "C2/m", "primitive_cell_Å": ["0.0000 3.0398 0.0000", "-1.3888 0.0000 5.6410", "6.1283 -1.5199 0.0022"], "supercell_matrix": [[-2, -2, -1], [-4, 1, 0], [1, -1, -2]], "nearest_image_Å": 12.6}, "run_times": ["a rough start in PBEsol or PBEsol+U, an HSE06 relaxation, and the couplings in HSE06 and then in the three other methods, in VASP (170 atoms): 10,614 s on 32 vCPUs (AMD EPYC).", "a rough start in PBEsol or PBEsol+U and an HSE06 relaxation of the other state, in VASP (170 atoms): 5,694 s on 32 vCPUs (AMD EPYC)."]}